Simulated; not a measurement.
{"formula": "Mn2Si", "space_group": "P-62m", "property": "magnetic ground state among collinear orders", "method": {"name": "r²SCAN", "program": "dft", "known_error": "On metals of V to Ni other than oxides and halides in our tests, it told rightly whether a magnet has a net moment or is an antiferromagnet in 82 of 96, made strong magnets' net moments 14% too large on average, and gave moments to 13 of 22 that have no magnetic order. Its competing phases and elements may have used any of our builds. Put on one zero, their energies agreed within 0.13 meV per atom in nine of ten, but about one magnetic run in fifty ended in another state."}, "notes": ["The moments are spins alone, and a site's is that within a sphere whose radius is about 0.4 of its atom's shortest bond.", "A label such as Mn1 counts that element's sites, in the structure's order.", "Moments that are too large can reverse the polarisation's sign, as they do in iron.", "In our tests r²SCAN made most magnetic metals' net moments too large, a few by over half. A weak moment can be several times too large, and even a large one may not be real.", "r²SCAN's large moments on Mn made several metals' volumes over 5% too large in our tests."], "caution": "Some of these results are doubtful; see the notes after them.", "structure": {"cell": {"a": 6.424, "c": 3.28}, "sites": [["Mn", "3f", 0.3987, 0, 0], ["Mn", "3g", 0.7395, 0, 0.5], ["Si", "1a", 0, 0, 0], ["Si", "2d", "1/3", "2/3", 0.5]], "relaxed_in": "r²SCAN", "starting_structure": "a calculated one from the Open Quantum Materials Database"}, "values": {"magnetic_order": "ferromagnetic", "kind_of_order_is_decided_in_this_method": true, "net_moment_μB_per_formula_unit": 5.99, "magnetisation_T": 1.79, "site_moments_μB": {"Mn1": 3.25, "Mn2": 2.87, "Si1": -0.16, "Si2": -0.18}, "spin_polarisation_at_fermi_level_percent": -35, "list_of_orders": [{"order": "parallel spins", "energy_meV_per_magnetic_atom": 0}, {"order": "spins opposed in 2/3 of the Mn1–Mn2 pairs at 2.74 Å, none at 2.79 Å and 2/3 of the Mn1–Mn1 pairs at 3.40 Å", "energy_meV_per_magnetic_atom": 88}, {"order": "spins opposed in none of the Mn1–Mn2 pairs at 2.74 Å, 2/3 at 2.79 Å and 2/3 of the Mn1–Mn1 pairs at 3.40 Å", "energy_meV_per_magnetic_atom": 100}, {"order": "spins opposed in all of the Mn1–Mn2 pairs at 2.74 Å, all at 2.79 Å and none of the Mn1–Mn1 pairs at 3.40 Å", "energy_meV_per_magnetic_atom": 163}]}, "ground_state": {"method": "r²SCAN", "program": "dft", "energy_above_hull_meV_per_atom": 29}, "notes_on_the_results": {"notes": ["By their coarse meshes of k-points, the list's energies can be several meV off.", "The polarisation is averaged over about 0.1 eV, and is negative since it favours the minority spin.", "This is the lowest state found from 14 collinear starts. The list's distances and energies, per Mn, are from rougher runs with fewer k-points, on the structure relaxed from parallel spins. With the two compared states relaxed and with the full k-points, the best other state lies 85 meV per Mn higher. The list leaves out further states, from +105 up."]}}